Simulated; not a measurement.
{"title": "On bare Cr₂O₃(01-12), one Cr atom takes 1 SCH₃", "sort": "removal by an acid", "process": "A model of a step in thermal atomic layer etching. Materials and reagents are varied systematically, so this pair needn't be a known or workable etch.", "surface": "bare Cr₂O₃(01-12). The reacting atom is one of the top Cr atoms, chosen for its low coordination. It starts with 5 O as neighbours.", "notation": "Each energy is that of its equation's right side less the left, so it's negative where energy is released. What isn't in square brackets is a gas.", "series": [{"series": "On oxides, a metal atom takes 1 SCH₃", "what_changes": "the surface", "here": "bare Cr₂O₃(01-12)"}, {"series": "On bare Cr₂O₃(01-12), one Cr atom takes 1 of an anionic ligand", "what_changes": "the ligand", "here": "SCH₃"}, {"series": "On bare Cr₂O₃(01-12), one Cr atom takes one SCH₃ after another", "what_changes": "their number", "here": 1}], "method": {"slab": "The slab was cut from the crystal, at r²SCAN+rVV10's lattice, as a stoichiometric and nonpolar one whose ending the learned potential PET-MAD chose. Both its sides were relaxed in r²SCAN+rVV10 before its lowest atoms were held. Its ions start in high spin, in an antiferromagnetic order. The searches for lower electronic states keep that order, and no Hubbard U is used. For this record DFT relaxed all but the 40 held atoms of the slab's 150 (Cr₆₀O₉₀), in a periodic cell of 11.22 by 11.79 Å at 86° (1.32 nm²) that is 30 Å high.", "dft": "Plane-wave PAW DFT in our DFT code, with a cutoff of 570 eV (around which the plane waves fade out), the Γ point alone, Gaussian smearing of 0.02 eV and a dipole correction. Each gas is one molecule in a box, at the same cutoff. Structures were converged on r²SCAN+rVV10's own forces, to 0.03 eV/Å unless a doubt says otherwise, by our optimiser, in which a learned potential only chooses the next point. Each energy is then a single point with a search for lower electronic states, magnetic ones included. The values in HSE06-D3(BJ), rev-vdW-DF2, RPBE and ωB97M-V are such single points on r²SCAN+rVV10's structures, and not those methods' own minima or saddles. RPBE has no dispersion term, so can put a state that dispersion binds, as it does a large adsorbed molecule, far too high.", "search": "Each changed surface was searched with the potential PET-MAD-S 1.6, learned from r²SCAN without spin, with D3(BJ) added, in 432 relaxations from random starts, short hot dynamics, ligands placed anew, hops of anions and hops of protons. That potential was shown Ga in place of Cr. The lowest forms were then annealed and ranked again by a second learned potential, for further starts. Only forms in which every ligand is whole and bonded to the reacting atom, and no other metal atom has moved by over 1.6 Å, were counted. Those counts include a deeper search, from new starts and with more moves of anions, for the surface with 1 SCH₃ on its Cr atom and 1 H on its O atoms. Molecules' shapes and spins were searched with the learned potential OrbMol-v2. DFT relaxed the lowest one or few of each, and its own lowest is given. A lower form may exist."}, "known_errors": ["This sort missed our check against whether acetylacetone etches oxide powders continuously, a little or not at all, which tests only an order. Over 9 cases, the energy of an atom's whole removal from one flat face in r²SCAN+rVV10 put 7 of 20 like pairs (35%) in the measured order, where the mark was 75% and chance gives 50%. So these energies alone don't tell which oxides an acid etches. No other acid was tested. Split afterwards, 4 of 6 pairs of one valence were right, but only 3 of the other 14. The likely reason is that these energies lack the entropy of the gas that is used up, and so favour a metal that takes more ligands.", "A search with twice the effort and another seed led DFT to a form of one of the changed surfaces over 0.1 eV lower in 11 of 46 repeated cases (by up to 1.33 eV). Those repeats were made without any deeper search. On halides, slabs with 1.5 to 2.1 times the atoms changed 12 cases' energies by 0.076 eV on average (2.1% of their mean size), and by at most 0.22. VASP, on the same structures and where it found the same total moments, changed 26 cases' energies by 0.035 eV on average (1.3% of their mean size), and by at most 0.18. A finer k-mesh changed 24 cases' energies by 0.007 eV on average (0.2% of their mean size), and by at most 0.08.", "With two or more ligands on the atom, one search alone can miss a far lower form. ", "Molecules and crystals passed our check of the changes between like cases, against measured or tabulated enthalpies, which include the vibrations that these energies lack. r²SCAN+rVV10's mean errors, with their shares of the enthalpies' mean size, were 0.17 eV (5%) for 19 sublimations of halides, 0.10 eV (9%) for 13 gaseous dimers and adducts, 0.31 eV (33%) for 9 gas reactions that each exchange two to four F for Cl (half of it from InF₃ alone) and 0.33 eV (35%) for 4 reactions that form gaseous acetylacetonates. In the first two groups its values mostly lie above the enthalpies. On r²SCAN+rVV10's structures the four shares were 4, 8, 50 and 52% in HSE06-D3(BJ); 11, 10, 39 and 46% in rev-vdW-DF2; 43, 42, 41 and 53% in RPBE; 4, 5, 35 and 24% in ωB97M-V.", "Energies are electronic ones, extrapolated to no smearing, with no zero-point, thermal or entropy terms and no spin–orbit coupling. They hold for this slab and coverage, and the slab's size wasn't varied for this case.", "These are differences between minima. No barrier was calculated, nor any decomposition of the ligands, and each gas is the one written molecule, though some would condense or form larger ones."], "values": [{"quantity": "energy to take up the last ligand from its acid", "definition": "[the starting surface] + CH₃SH → [the surface with 1 SCH₃ on its Cr atom and 1 H on its O atoms]", "eV": {"r²SCAN+rVV10": -1.6, "HSE06-D3(BJ)": -1.64, "rev-vdW-DF2": -1.3, "RPBE": -0.42, "ωB97M-V": -1.57}, "agreement": "The 4 methods with dispersion agree on the sign, and span 0.34 eV, or 21% of r²SCAN+rVV10's value. RPBE, without dispersion, has the same sign as r²SCAN+rVV10."}], "states": {"about": "All of these are r²SCAN+rVV10's, unless a key names another method. An atom's number is its place in the cell, and a bonded neighbour is any atom within about 1.3 times the sum of the covalent radii. Atoms' moments are Hirshfeld's. A slab's gap and edges are those of the whole thin slab at its k-points, surface states and underside included, so they aren't the material's own. The dipole is the whole cell's, and is positive where its positive end is on top. Numbers differ from state to state. Positions are those of the reacting atom, its ligands and their bonded neighbours, or of the atoms around a vacancy, with the vacuum along +z.", "each": [{"state": "the starting surface", "formula": "Cr₆₀O₉₀", "bonded_neighbours_Å": {"Cr60": "O133 1.88, O130 1.92, O131 1.94, O117 1.98, O127 2.04"}, "bonds_that_tie_it_to_the_surface_Å": {"Cr60": [1.88, 1.92, 1.94, 1.98, 2.04]}, "bader_charges_e": {"Cr60": 1.8}, "moments_muB": {"cell": 0.0, "Cr60": 2.66, "sizes on the other Cr": "2.56 to 2.66"}, "gap_eV": {"r²SCAN+rVV10": 1.7, "HSE06-D3(BJ)": 3.54}, "band_edges_from_the_vacuum_eV": {"r²SCAN+rVV10": {"highest_filled": -5.16, "lowest_empty": -3.45}, "HSE06-D3(BJ)": {"highest_filled": -6.39, "lowest_empty": -2.85}}, "dipole_e_Å": 0.0, "positions_Å": "Cr60 1.31 7.80 14.93; O117 2.99 8.68 14.37; O127 2.21 6.06 14.37; O130 0.54 7.76 13.18; O131 -0.12 6.57 15.38; O133 0.35 9.36 15.38"}, {"state": "the surface with 1 SCH₃ on its Cr atom and 1 H on its O atoms", "formula": "Cr₆₀CH₄SO₉₀", "other_starts_relaxed_by_dft_lie_higher_by_eV": [0.04, 1.15], "bonded_neighbours_Å": {"Cr60": "O133 1.91, O131 1.95, O117 2.02, O127 2.07, O130 2.08, S152 2.38", "H151": "O136 1.03"}, "bonds_that_tie_it_to_the_surface_Å": {"Cr60": [1.91, 1.95, 2.02, 2.07, 2.08]}, "ligands'_bonds_to_metal_atoms_Å": ["SCH₃: S152–Cr60 2.38"], "rise_from_its_starting_place_Å": 0.17, "bader_charges_e": {"Cr60": 1.76, "S152": -0.47, "sum over the ligands": -0.5}, "moments_muB": {"cell": 0.0, "Cr60": 2.66, "sizes on the other Cr": "2.55 to 2.67"}, "gap_eV": {"r²SCAN+rVV10": 1.25, "HSE06-D3(BJ)": 2.68}, "band_edges_from_the_vacuum_eV": {"r²SCAN+rVV10": {"highest_filled": -5.06, "lowest_empty": -3.81}, "HSE06-D3(BJ)": {"highest_filled": -5.97, "lowest_empty": -3.29}}, "dipole_e_Å": -0.16, "positions_Å": "Cr60 1.36 7.77 15.10; O117 3.01 8.68 14.37; O127 2.22 6.05 14.33; O130 0.55 7.76 13.18; O131 -0.14 6.55 15.37; O133 0.35 9.36 15.39; O136 4.70 7.00 15.44; H151 3.96 6.97 16.16; S152 2.31 7.26 17.22; C153 1.92 5.48 17.32; H154 1.02 5.27 16.72; H155 2.80 4.87 17.03; H156 1.70 5.20 18.35"}, {"state": "CH₃SH", "formula": "CH₄S", "bonded_neighbours_Å": {"H1": "S2 1.34"}, "bader_charges_e": {"H1": -0.06, "S2": 0.02}}]}, "run_times": ["r²SCAN+rVV10 relaxation in our DFT code, with the learned potential PET-MAD choosing the steps, 4 runs (150 to 156 atoms): 303 to 444 s each on 16 vCPUs (AMD EPYC).", "r²SCAN+rVV10 single point in our DFT code, with a search for lower electronic states, 4 runs (150 to 156 atoms): 132 to 155 s each on 16 vCPUs (AMD EPYC).", "search for low forms with the learned potential PET-MAD and D3(BJ), 4 runs (152 to 156 atoms): 2,045 to 3,489 s each on 16 vCPUs (AMD EPYC, Intel Xeon).", "search for low forms with the learned potential PET-MAD and D3(BJ) (150 atoms): 2,952 s on 32 vCPUs (AMD EPYC).", "rev-vdW-DF2 single point in our DFT code, with a search for lower electronic states, 2 runs (150 to 156 atoms): 69 to 96 s each on 16 vCPUs (AMD EPYC).", "RPBE single point in our DFT code, with a search for lower electronic states, 2 runs (150 to 156 atoms): 64 to 75 s each on 16 vCPUs (AMD EPYC).", "HSE06-D3(BJ) single point in our DFT code, with a search for lower electronic states, 2 runs (150 to 156 atoms): 27 to 34 s each on one H200.", "ωB97M-V single point in our DFT code, with a search for lower electronic states (150 atoms): 69 s on one H200.", "anneals by molecular dynamics, and relaxations with a learned potential, and not DFT (156 atoms): 106 s on one shared H100.", "ωB97M-V single point in our DFT code, with a search for lower electronic states (156 atoms): 88 s on one H100.", "search for a molecule's low forms with the learned potential OrbMol-v2 (6 atoms): 11 s on 8 vCPUs (AMD EPYC).", "r²SCAN+rVV10 relaxation of a molecule in our DFT code, with the learned potential OrbMol-v2 choosing the steps (6 atoms): 18 s on 16 vCPUs (AMD EPYC).", "r²SCAN+rVV10 single point of a molecule in our DFT code, with a search for lower electronic states (6 atoms): 41 s on 8 vCPUs (AMD EPYC).", "rev-vdW-DF2 single point of a molecule in our DFT code, with a search for lower electronic states (6 atoms): 25 s on 8 vCPUs (AMD EPYC).", "RPBE single point of a molecule in our DFT code, with a search for lower electronic states (6 atoms): 13 s on 8 vCPUs (AMD EPYC).", "HSE06-D3(BJ) single point of a molecule in our DFT code, with a search for lower electronic states (6 atoms): 25 s on 8 vCPUs (AMD EPYC).", "ωB97M-V single point of a molecule in our DFT code, with a search for lower electronic states (6 atoms): 85 s on 8 vCPUs (AMD EPYC)."]}